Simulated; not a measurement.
{"formula": "RbCu2SbBr6", "space_group": "R-3", "property": "Mössbauer parameters", "of": {"nucleus": "121Sb"}, "method": {"name": "r²SCAN+rVV10", "program": "dft", "known_error": "In our tests its isomer shifts missed 16 measured ones by 0.5 mm/s on average, and its quadrupole couplings missed 83 measured ones of various elements, three of them Sb's, by 10% in the median."}, "notes": ["The parameters are for atoms at rest. Velocities are for the γ ray of 37.13 keV. The coupling is eQVzz, for the ground level's tabulated quadrupole moment Q of −543 mb (Stone, IAEA, INDC(NDS)-0833, 2021).", "The isomer shift is against InSb, from the density at the nucleus by a straight line that is fitted to the measured shifts of 16 sites. In our tests that line put InSb itself at +0.47 mm/s, and not at zero. How well it ranks similar crystals hasn't been tested.", "Spin–orbit coupling is left out, which can move the gradients at and beside Sb. In our tests it moved some heavy elements' by next to nothing, and Bi's in Bi₂Se₃ by over half.", "The remaining notes are on the crystal's structure and ground state.", "r²SCAN binds monovalent Cu in halides too weakly against divalent Cu and the metal, by 0.3 to 0.5 eV for each Cu atom in our tests against measurement. So it makes the real CuCl, CuBr and CuI unstable, and halides with less Cu too stable.", "r²SCAN+rVV10 puts Cu's and Ag's filled d levels too high, so such a compound's gap is typically 1 to 2 eV too narrow, and can close.", "With spin–orbit coupling a gap in r²SCAN+rVV10 is usually too narrow, so it needn't be nearer the real one than the gap without."], "structure": {"cell": {"a": 7.096, "c": 23.496}, "sites": [["Rb", "3a", 0, 0, 0], ["Cu", "6c", 0, 0, 0.2258], ["Sb", "3b", 0, 0, 0.5], ["Br", "18f", 0.0013, 0.3452, 0.0982]], "relaxed_in": "r²SCAN+rVV10", "starting_structure": "a calculated one from the Alexandria database"}, "values": {"sites": {"Sb": {"isomer_shift_mm_per_s": -9.58, "quadrupole_coupling_mm_per_s": 0.59, "Vzz_1e21_V_per_m2": -1.35, "asymmetry": 0, "Vzz_axis": "along c"}}}, "ground_state": {"method": "r²SCAN+rVV10", "program": "dft", "energy_above_hull_meV_per_atom": 89, "magnetic_order": "none"}, "notes_on_the_results": {"notes": ["By Löwdin's projections, Sb's valence shell holds 1.97 s and 2.13 p electrons, of which the p orbital along the axis of Vzz holds 0.72 electrons, and the two across it 0.71 each on average. These counts move charge from anions to cations, so they compare only between sites with like neighbours, and to about 0.03 electron. In our tests an imbalance of under 0.2 electron followed the gradient poorly. In a few test crystals an s electron was worth about −19 mm/s of shift, and a p electron +1."]}, "run_times": {"this_property": ["r²SCAN+rVV10 single point with electric field gradients (10 atoms, 128 k-points): 37 s on 4 vCPUs (Intel Xeon).", "r²SCAN+rVV10 single point (10 atoms, 128 k-points): 44 s on 4 vCPUs (Intel Xeon).", "Together these used 5.4 vCPU-minutes."]}}